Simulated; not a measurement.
{"subject": "A step of wet etching: the Ge–H bond of Ge(GeH₃)₃–H, attacked in water by H₂O₂ with HCl, as an oxidant, with 3 further water molecules", "context": "The cluster is a free molecule that stands for one site of germanium, with no lattice to hold it. The etchant is met in the SC-2 clean. Clusters and etchants are crossed systematically, so this needn't be a workable etch, and one step's rate isn't a film's etch rate.", "cluster_smiles": "[GeH3][Ge:1]([GeH3])([GeH3])[H:2]", "etchant_smiles": "[OH:3][OH:4].Cl", "numbered_atoms": "1 is the centre, 2 leaves it, and 3 or an atom like it attacks, and parts from 4. Protons on N, O, S and halogens are free to move, so the names are of the starting forms.", "total_charge": 0, "method": {"search": "A learned potential (OrbMol-v2), with a correction for the solvent that we fitted to DFT, searched at random for the complexes, intermediates and saddles, with protons passing directly or by way of the other molecules. It kept only paths on which the named etchant breaks the named bond, though a water may bind the centre too, and which leave the cluster's other bonds whole. So an attack by another of the molecules, on another bond or on a capping group may be faster. Most of that search ran on a quicker network that we taught to copy the potential, which then refined the lowest. All structures are closed shells, so no path by way of radicals, or of the solid's own electrons and holes, was searched.", "structures_and_vibrations": "B3LYP-D4 in PySCF, in a C-PCM continuum of water with SMD's radii (but at least 2 Å for metals), then converged the lowest candidates, followed each saddle downhill to both its ends by relaxations in short steps, and gave the vibrations, by differences of its forces. Its basis is def2-SVP on H to F, and def2-TZVP on heavier atoms without the main groups' f functions, with diffuse functions on N, chalcogens and halogens. Every structure, vibration and energy here is from DFT or beyond. ", "energies": "Final energies are single points by PySCF, in the def2-TZVPD basis with density fitting, in SMD's continuum of water at 25 °C, with SMD18's radii for Br and I and at least 2 Å for each metal. Elements past Kr have def2's scalar-relativistic core potentials, and there is no other relativity, no spin–orbit coupling and no counterpoise correction. The second continuum is C-PCM, with 1.2 times the van der Waals radii (1.32 Å for H, and at least 2.4 Å for metals) and no surface tensions. The values in a vacuum are on the same structures. There most ions with two or more negative charges don't bind their last electrons, which only the basis holds in. CCSD(T) is a composite estimate of its basis limit in a vacuum, with ωB97M-V's solvation energy added: Hartree–Fock in quadruple zeta, MP2's correlation extrapolated from triple and quadruple zeta (both by PySCF), and Psi4's DLPNO-CCSD(T) less its local MP2 in triple zeta, with its normal cut-offs, but for a tight one on pairs and looser ones on triples. The bases are jun-cc-pV(n+d)Z for H, B to F and Al to Cl, cc-pwCVnZ for the d block, and aug-cc-pwCVnZ less its highest diffuse shell for the heavier p block, with core potentials from Cu on. The d block's outer cores and the heavier p block's d shells are correlated, and other cores are frozen. On 14 small reactions of ours, the local approximation was 0.014 eV (0.6% of their mean size) from canonical CCSD(T) on average, and at most 0.04 eV (3%), and bound every complex a little too weakly.", "charges_and_bond_orders": "Charges, Wiberg's bond orders (both in intrinsic atomic orbitals) and frontier levels are ωB97M-V's in SMD. Atoms are numbered by their lines in that point's own structure, and angles are in degrees.", "free_energies": "A free energy adds to each method's energy the zero-point and thermal terms of a rigid rotor and harmonic oscillator, with Grimme's free-rotor entropy for soft modes, at 1 mol/L. Each state is the lowest arrangement that was found for it, with no symmetry number or entropy of conformers, so values are for one bond. Changes of conformer and of hydrogen bonds, the moves of protons away from an intermediate's centre or within the reactants' and products' complexes, and a metal's uptake of water are all taken to be fast.", "barriers_and_rates": "The barrier is the largest rise in free energy along the path, from the separate reactants, their complex, or any intermediate that is reached before that rise's top. B3LYP-D4, with estimated thermal terms, judges which minima off the path are so reached. But where such a minimum seemed deep enough to raise the barrier, and its way in lay within about 30 kJ/mol of that top, ωB97M-V at 25 °C settles it for all methods. Every method's barrier is along the path that is lowest by ωB97M-V, which needn't be its own lowest. Rates are Eyring's, with no tunnelling or recrossing. The continuum is that of pure water at 25 °C at every temperature, which is a rough stand-in for a hot or concentrated bath, and its own entropy is counted in the energy. Bringing molecules together costs a gas's entropy here, so a barrier from the separate reactants probably grows too fast with temperature, by roughly 15 kJ/mol in 100 K, and these rates give no reliable activation energy."}, "known_errors": "These calculations missed their check against measurements, in every method. On 31 measured rates of molecules in water, ωB97M-V's barriers are 13 kJ/mol (17%) off on average, which is over a hundredfold in rate. It orders 49 of 53 clearly different pairs of molecules' rates rightly, but its differences are about as far off as the measured ones are large. Against 19 etch rates of Si, Ge and their compounds, each taken as one site's barrier, it's 27 kJ/mol (30%) off, and orders only 16 of 21 clear pairs rightly, so it doesn't predict selectivities. Its 22 activation energies are 30 kJ/mol (51%) too low on average. No molecule tested an oxidation, fluoride's attack on Si, or any bond of Si or Ge but Si–O, and nothing tested HfO₂, ZrO₂, a low-k film or any III–V compound but AlN. For bonds of Ge, ωB97M-V rightly makes SiGe slower than Si in TMAH, but with a barrier 40 kJ/mol (46%) too high. That of Ge in H₂O₂ is 57 (83%) too high, which wrongly makes it slower than Si there, though it really etches far faster. In our oxidations by peroxides, ωB97M-V is on average 14 kJ/mol (about 12% of the barrier) above CCSD(T) at 100 highest saddles whose O–O is over 1.7 Å, by up to 49, but on average level with it at 292 shorter ones. So a barrier with a long O–O is probably too high, and its choice between two mechanisms with unlike O–O lengths is unreliable. The products' complex is the lowest oxidised form that was found, which may lie further steps beyond the last saddle. In our own tests, three new searches in place of the one, with an earlier and less thorough way of following them up, moved 102 barriers by 4 kJ/mol (6%) on average, 13 of them by over 10, and by at most 26. Converging and vibrating the structures again in a triple-zeta basis on every atom moved 21 smaller cases' barriers by 1.2 kJ/mol (1.4%) on average, and by at most 4. The forces leave out the grid's response. Adding it, on a finer grid, moved 34 structures' free energies by 0.3 kJ/mol on average (0.4% of a typical barrier), and by at most 3.", "separate_reactants": {"about": "The zero of every level is the cluster alone at 1 mol/L, and the etchant together with its waters at 1 mol/L, each in the continuum. That leaves out the coming together of Cl⁻, H₃O⁺ and H₂O₂ from a dilute bath, whose free energy is +42 kJ/mol by ωB97M-V at 1 mol/L, from three waters round each.", "cluster": {"centre": "Ge2", "centre's_charge": 0.02, "centre's_neighbours": [{"atoms": "Ge2–H8", "group": "H, which leaves", "length_ang": 1.548, "bond_order": 0.96, "charge": -0.07}, {"atoms": "Ge2–Ge1", "group": "GeH₃", "length_ang": 2.437, "bond_order": 0.99, "charge": 0.28, "angle_from_the_leaving_atom": 109}, {"atoms": "Ge2–Ge3", "group": "GeH₃", "length_ang": 2.438, "bond_order": 0.99, "charge": 0.28, "angle_from_the_leaving_atom": 109}, {"atoms": "Ge2–Ge4", "group": "GeH₃", "length_ang": 2.438, "bond_order": 0.99, "charge": 0.28, "angle_from_the_leaving_atom": 109}], "highest_filled_eV": -9.278, "lowest_empty_eV": 1.232}, "etchant_with_its_waters": {"molecules": "H₂O₂ + Cl⁻ + H₃O⁺ + 2 H₂O", "highest_filled_eV": -9.955}}, "mechanism": "oxidation in one step", "lowest_path_found": [{"point": "the reactants' complex", "molecules": "Ge₄H₁₀ + H₂O₂ + Cl⁻ + H₃O⁺ + 2 H₂O", "free_energy_at_25_C_kJ_per_mol": {"ωB97M-V": 31.7, "PBE0-D3(BJ)": 28.3, "r²SCAN-D4": 29.5, "LC-ωPBE-D3(BJ)": 28.4}, "energy_without_thermal_terms_by_ωB97M-V_kJ_per_mol": -25.1, "centre": "Ge2", "centre's_charge": 0.01, "centre's_neighbours": [{"atoms": "Ge2–H5", "group": "H, which leaves", "length_ang": 1.547, "bond_order": 0.96, "charge": -0.07}, {"atoms": "Ge2–Ge1", "group": "GeH₃", "length_ang": 2.438, "bond_order": 0.99, "charge": 0.28, "angle_from_the_leaving_atom": 109}, {"atoms": "Ge2–Ge3", "group": "GeH₃", "length_ang": 2.439, "bond_order": 0.99, "charge": 0.27, "angle_from_the_leaving_atom": 109}, {"atoms": "Ge2–Ge4", "group": "GeH₃", "length_ang": 2.438, "bond_order": 0.99, "charge": 0.29, "angle_from_the_leaving_atom": 108}]}, {"point": "saddle 1", "what": "Between the two ends of its descents, Ge2–O7 forms, H5–O7 forms, Ge2–H5 breaks and O6–O7 breaks.", "unstable_mode_per_cm": "799i", "that_mode_mostly_changes": ["H5–O7"], "free_energy_at_25_C_kJ_per_mol": {"ωB97M-V": 123.1, "PBE0-D3(BJ)": 102.5, "r²SCAN-D4": 73.0, "LC-ωPBE-D3(BJ)": 142.1}, "energy_without_thermal_terms_by_ωB97M-V_kJ_per_mol": 74.2, "centre": "Ge2", "centre's_charge": 0.07, "centre's_neighbours": [{"atoms": "Ge2–H5", "group": "H, which leaves", "length_ang": 1.619, "bond_order": 0.73, "charge": -0.0}, {"atoms": "Ge2–Ge1", "group": "GeH₃", "length_ang": 2.441, "bond_order": 0.98, "charge": 0.31, "angle_from_the_leaving_atom": 104}, {"atoms": "Ge2–Ge3", "group": "GeH₃", "length_ang": 2.44, "bond_order": 0.98, "charge": 0.29, "angle_from_the_leaving_atom": 105}, {"atoms": "Ge2–Ge4", "group": "GeH₃", "length_ang": 2.439, "bond_order": 0.98, "charge": 0.3, "angle_from_the_leaving_atom": 106}, {"atoms": "Ge2–O7", "group": "OH(O)", "length_ang": 2.963, "bond_order": 0.1, "charge": -0.39, "hydrogen_bonds_accepted": 0, "angle_from_the_leaving_atom": 18}], "other_changing_bonds": [{"atoms": "H5–O7", "length_ang": 1.51, "bond_order": 0.2}, {"atoms": "O6–O7", "length_ang": 1.686, "bond_order": 0.72}]}, {"point": "the products' complex", "molecules": "Ge₄H₁₁O⁺ + Cl⁻ + 4 H₂O", "free_energy_at_25_C_kJ_per_mol": {"ωB97M-V": -355.1, "PBE0-D3(BJ)": -352.8, "r²SCAN-D4": -349.8, "LC-ωPBE-D3(BJ)": -356.1}, "energy_without_thermal_terms_by_ωB97M-V_kJ_per_mol": -412.9, "centre": "Ge2", "centre's_charge": 0.4, "centre's_neighbours": [{"atoms": "Ge2–H5", "group": "H(O), which leaves", "length_ang": 2.52, "bond_order": 0, "charge": 0.4}, {"atoms": "Ge2–Ge1", "group": "GeH₃", "length_ang": 2.442, "bond_order": 0.97, "charge": 0.3}, {"atoms": "Ge2–Ge3", "group": "GeH₃", "length_ang": 2.444, "bond_order": 0.97, "charge": 0.3}, {"atoms": "Ge2–Ge4", "group": "GeH₃", "length_ang": 2.446, "bond_order": 0.97, "charge": 0.29}, {"atoms": "Ge2–O6", "group": "OH₂", "length_ang": 1.931, "bond_order": 0.59, "charge": -0.69, "hydrogen_bonds_accepted": 0}]}], "barrier": {"at_25_C_kJ_per_mol": {"ωB97M-V": 123.1, "PBE0-D3(BJ)": 102.5, "r²SCAN-D4": 73.0, "LC-ωPBE-D3(BJ)": 142.1, "ωB97M-V in C-PCM": 136.9}, "range_over_the_methods_kJ_per_mol": 69.1, "that_range_as_percent_of_ωB97M-V's_barrier": 56, "by_ωB97M-V_it_runs": "from the separate reactants to saddle 1", "its_parts_by_ωB97M-V_kJ_per_mol": {"energy_in_a_vacuum": 70.2, "the_continuum": 4.0, "zero_point_energy": -3.9, "thermal_enthalpy": 2.5, "minus_T_times_entropy": 50.4}, "the_same_rise_by_the_structures'_B3LYP-D4_kJ_per_mol": 96.7}, "rates": [{"celsius": 25, "barrier_by_ωB97M-V_kJ_per_mol": 123.1, "log10_of_the_rate_per_second_with_1_mol_per_L_of_etchant_with_its_parts_together": {"ωB97M-V": -8.8, "PBE0-D3(BJ)": -5.2, "r²SCAN-D4": 0.0, "LC-ωPBE-D3(BJ)": -12.1, "ωB97M-V in C-PCM": -11.2}}, {"celsius": 80, "barrier_by_ωB97M-V_kJ_per_mol": 132.9, "log10_of_the_rate_per_second_with_1_mol_per_L_of_etchant_with_its_parts_together": {"ωB97M-V": -6.8, "PBE0-D3(BJ)": -3.7, "r²SCAN-D4": 0.6, "LC-ωPBE-D3(BJ)": -9.6, "ωB97M-V in C-PCM": -8.8}}], "net_reaction": {"about": "That bond's reaction with the neutral reagent, between separate molecules in the continuum with no explicit water, each at 1 mol/L but for water, which is pure. The path's own products may differ from these, as by taking up water. Against eight measured equilibria, ωB97M-V's net reactions are 28 kJ/mol (109%) too favourable for the four in which HF replaces a borate's OH, and 6 (47%) off on average for the rest.", "smiles": "OO + [GeH3][GeH]([GeH3])[GeH3] >> O + [OH][Ge]([GeH3])([GeH3])[GeH3]", "free_energy_at_25_C_kJ_per_mol": {"ωB97M-V": -348.3, "PBE0-D3(BJ)": -343.7, "r²SCAN-D4": -345.5, "LC-ωPBE-D3(BJ)": -348.1, "CCSD(T)": -357.7}, "energy_without_thermal_terms_by_ωB97M-V_kJ_per_mol": -363.6}, "starts_in_the_search": 8521, "series": ["Ge–H, with H or GeH₃ on the centre, in which what changes is the number of GeH₃ groups on the centre", "Ge–H, with OH or GeH₃ on the centre, in which what changes is the number of GeH₃ groups on the centre", "Ge–H, with F or GeH₃ on the centre, in which what changes is the number of GeH₃ groups on the centre", "Ge–H, with SiH₃ or GeH₃ on the centre, in which what changes is the number of GeH₃ groups on the centre", "M–H with three M′H₃ groups, in which what changes is the elements M and M′", "Ge(GeH₃)₃–H with each etchant"], "structures_ang": {"the separate cluster": ["Ge -1.952 -0.707 1.010", "Ge -0.328 0.468 -0.377", "Ge 1.312 1.591 1.034", "Ge 0.790 -1.099 -1.873", "H -2.678 0.264 1.966", "H -1.239 -1.776 1.866", "H -3.017 -1.417 0.147", "H -1.069 1.530 -1.226", "H 0.633 2.601 1.985", "H 2.067 0.556 1.895", "H 2.350 2.356 0.183", "H 1.827 -0.380 -2.762", "H 1.528 -2.177 -1.052", "H -0.224 -1.810 -2.795"], "the reactants' complex": ["Ge 2.789 -1.033 -0.897", "Ge 0.548 -0.315 -1.537", "Ge 0.324 2.100 -1.292", "Ge 0.091 -0.967 -3.842", "H -0.483 -1.014 -0.620", "O -1.229 1.790 2.171", "O -1.956 1.376 3.344", "Cl -2.593 -1.607 2.693", "O -2.833 0.618 0.433", "O 0.996 0.538 2.221", "O 0.404 -1.870 2.073", "H 3.235 -0.374 0.426", "H 3.804 -0.635 -1.990", "H 2.852 -2.565 -0.714", "H 0.864 2.582 0.071", "H 1.132 2.813 -2.398", "H -1.149 2.544 -1.414", "H 0.221 -2.495 -4.026", "H 1.093 -0.283 -4.796", "H -1.335 -0.553 -4.267", "H 0.106 1.058 2.169", "H -2.079 0.394 3.215", "H -2.860 -0.210 0.965", "H -2.350 0.378 -0.374", "H -1.813 1.479 1.407", "H 1.528 0.795 1.445", "H 0.770 -0.506 2.133", "H -0.576 -1.873 2.249", "H 0.496 -2.165 1.151"], "saddle 1": ["Ge 1.382 -1.450 3.795", "Ge 1.238 -1.102 1.384", "Ge -0.462 -2.480 0.305", "Ge 3.376 -1.151 0.211", "H 0.696 0.418 1.245", "O -1.721 2.217 0.186", "O -0.443 1.237 0.688", "Cl -1.882 1.172 -3.755", "O -0.969 3.517 -1.887", "O 0.434 0.633 -1.714", "O -3.129 0.431 -0.988", "H 2.375 -0.456 4.428", "H -0.003 -1.260 4.444", "H 1.869 -2.887 4.068", "H -0.339 -2.373 -1.229", "H -1.873 -2.009 0.717", "H -0.295 -3.958 0.712", "H 4.052 -2.518 0.444", "H 3.153 -0.959 -1.302", "H 4.308 -0.039 0.729", "H -2.332 1.500 -0.239", "H -0.120 0.987 -0.251", "H -1.496 4.322 -2.012", "H -1.366 2.780 -0.606", "H -1.273 2.892 -2.591", "H -0.271 0.722 -2.399", "H 0.705 -0.298 -1.744", "H -2.806 -0.446 -0.723", "H -2.807 0.558 -1.916"], "the products' complex": ["Ge -1.607 3.279 1.390", "Ge -1.205 0.912 0.943", "Ge -3.102 -0.314 0.009", "Ge 0.034 -0.248 2.704", "H 1.005 0.949 -0.267", "O 0.023 1.012 -0.545", "O -0.292 -0.780 -2.287", "Cl 3.217 -2.140 -0.593", "O 2.245 -0.930 -3.338", "O 0.145 -2.830 -0.528", "O 2.503 0.795 0.128", "H -0.272 3.977 1.715", "H -2.249 3.946 0.159", "H -2.557 3.404 2.596", "H -2.741 -1.795 -0.198", "H -4.264 -0.202 1.013", "H -3.518 0.315 -1.333", "H 0.388 -1.683 2.273", "H -0.863 -0.300 3.956", "H 1.328 0.519 3.037", "H -0.127 0.286 -1.286", "H -0.242 -1.579 -1.703", "H 2.760 -0.146 -0.050", "H 2.648 -1.297 -2.515", "H 2.662 -0.062 -3.451", "H -0.194 -2.525 0.328", "H 1.118 -2.671 -0.478", "H 0.573 -0.789 -2.769", "H 2.586 0.901 1.089"]}, "run_times": ["search by a learned potential (OrbMol-v2) plus a model of solvation (29 atoms): 528 s on 32 vCPUs (AMD EPYC).", "convergence of saddles, with the descents to their ends, by B3LYP-D4 in C-PCM water, in PySCF (29 atoms): 1,562 s on 16 vCPUs (AMD EPYC).", "relaxation of the lowest candidates by B3LYP-D4 in C-PCM water, in PySCF, 3 runs (29 atoms): 170 to 735 s each on 16 vCPUs (AMD EPYC).", "vibrations by B3LYP-D4 in C-PCM water, in PySCF, 3 runs (29 atoms): 775 to 1,497 s each on 32 vCPUs (AMD EPYC).", "search by a learned potential (OrbMol-v2) plus a model of solvation, 3 runs (14 to 15 atoms): 23 to 351 s each on 16 vCPUs (AMD EPYC).", "relaxation of the lowest candidates by B3LYP-D4 in C-PCM water, in PySCF, 2 runs (14 to 15 atoms): 34 to 80 s each on 8 vCPUs (AMD EPYC, Intel Xeon).", "vibrations by B3LYP-D4 in C-PCM water, in PySCF, 2 runs (14 to 15 atoms): 192 to 257 s each on 16 vCPUs (AMD EPYC).", "relaxation of the lowest candidates by B3LYP-D4 in C-PCM water, in PySCF, 3 runs (3 to 15 atoms): 17 to 183 s each on 4 vCPUs (AMD EPYC).", "vibrations by B3LYP-D4 in C-PCM water, in PySCF, 3 runs (3 to 15 atoms): 7 to 344 s each on 4 vCPUs (AMD EPYC).", "search by a learned potential (OrbMol-v2) plus a model of solvation, 2 runs (3 to 4 atoms): 10 to 60 s each on 4 vCPUs (AMD EPYC).", "def2-TZVPD single points in PySCF, in four functionals in SMD water, and in ωB97M-V also in C-PCM and a vacuum, 3 runs (29 atoms): 923 to 1,174 s each on 8 vCPUs (AMD EPYC, Intel Xeon).", "def2-TZVPD single points in PySCF, in four functionals in SMD water, and in ωB97M-V also in C-PCM and a vacuum, 5 runs (3 to 15 atoms): 18 to 275 s each on 4 vCPUs (AMD EPYC)."]}